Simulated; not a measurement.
{"compound": "Zr(C6H7N2)2(NMe2)2", "formula": "C16H26N6Zr", "g_per_mol": 393.6, "ligands_with_charges_guessed_from_their_bond_lengths": {"C6H7N2": "CN=c1cccc[n-]1, bound by 2 N in the start", "NMe2": "C[N-]C, bound by 1 N in the start"}, "crystal": "This packing is hypothetical. The start is the measured structure of Ti(C6H7N2)2(NMe2)2 (Marsh, 2004, doi:10.1107/S0108768104003878; COD 2102398), with its Ti replaced by Zr. A real crystal of the compound, if there is one, may pack or join in another way, which would probably make it less volatile. As it's used here, it's in Fdd2 and is made of molecules, with 2 C16H26N6Zr in a primitive cell.", "method": "Plane-wave PAW DFT in VASP 6.6.1, at 520 eV, without spin–orbit coupling. rev-vdW-DF2 relaxed the crystal, with its cell and in its starting symmetry unless a mode at Γ proved clearly unstable, and the free molecule. r²SCAN-D4, r²SCAN+rVV10 and, in all but the dearest crystals, PBE0-D4 are single points on those structures. The compound is taken to stay this crystal and to evaporate whole: melting, other crystal forms, the loss of a ligand and decomposition weren't calculated, so a value doesn't show that it can be sublimed. Each molecule is in a cube that keeps it over 9 Å from its images, with a dipole correction. The crystal's k-mesh is 2×2×1 for its energies, in a primitive cell of 8.0×8.0×16.3 Å. PBE0's exact exchange is cut off at 7 Å in both phases. No larger or smaller molecule was tried in the vapour. Its vibrations weren't calculated, so it has no vapour pressure, and the crystal's stability is untested.", "known_errors": ["In a check against measurements, rev-vdW-DF2 met our marks for enthalpies and temperatures, but missed our mark for changes between like compounds. They're mostly halides, carbonyls, cyclopentadienyls and β-diketonates, with no amide or alkoxide. Some vibrations, single points and gases' shapes were redone after its first scores.", "On 69 measured crystals the enthalpy's mean error was 13% in rev-vdW-DF2, 13% in r²SCAN-D4, 19% in r²SCAN+rVV10 and 11% in PBE0-D4, with biases of +8%, +3%, +17% and +3%. Part of that is the measurements', as two of one compound differ by 13% on average, in the 39 that have several. In rev-vdW-DF2 the change between 92 like pairs was off by 14 kJ/mol (81% of its mean size), with the right sign in 40 of the 53 changes of 10 kJ/mol or more.", "On 29, the kelvins at which a measured pressure is reached were off by 8%, 12%, 8% and 12%, in that order of methods, and the pressures by a mean 1.0, 1.6, 1.0 and 1.7 powers of ten. For the 16 metal-organics, hypothetical packings included, log10 of the calculated pressure over the measured one averaged +1.2, +1.9, +0.1 and +2.4, and 9 M(acac)3's entropies of sublimation were 12 to 20% too high, which r²SCAN+rVV10's high enthalpies offset.", "Hypothetical packings were off by 24% in 25 enthalpies and 15% in 6 temperatures, in rev-vdW-DF2. The worst temperature, ZrBr4's, was off by -44%.", "A second DFT program, our DFT code, repeated 44 early crystals' static energies on the same structures. It differed by a mean 1.5% in r²SCAN+rVV10, but was always lower in rev-vdW-DF2: by 4 to 7% for compounds with carbon, and by up to 18% for halides.", "In small crystals, 680 eV (six tested) or finer grids (five) moved the static energies by 0.6% at most. Another 3 Å on the least vacuum and the mesh's least repeat (eleven) moved them by up to 0.3%, or 2% in SbI3. A larger cell for the vibrations moved six crystals' entropies by up to 1.6%, and their lowest optical modes by up to 7%, but in 39 whose first cell had forces of over 0.04 eV/Å it moved the entropy by up to 6%, and in 17 of those a low mode by 10 to 58%. ", "For a random 30 early molecules of over 35 atoms, a longer search of the gas's shapes, from another seed, gained at most 0.6 kJ/mol (0.3% of the static energy). "], "spin": {"net_unpaired_electrons": "0", "about": "No other spin of the crystal's own molecule was calculated."}, "sublimation": [{"change": "Zr(C6H7N2)2(NMe2)2, crystal → Zr(C6H7N2)2(NMe2)2, gas", "static_energy_kJ_per_mol": {"rev-vdW-DF2": 129.1, "r²SCAN-D4": 119.8, "r²SCAN+rVV10": 137.2, "PBE0-D4": 113.7, "range": "23.5 kJ/mol, 19% of their mean size"}, "enthalpy_at_298_K_kJ_per_mol_guessed_as_2RT_less": {"rev-vdW-DF2": 124.1, "r²SCAN-D4": 114.8, "r²SCAN+rVV10": 132.3, "PBE0-D4": 108.8, "range": "23.5 kJ/mol, 20% of their mean size"}}], "parts_of_the_first_static_energy_kJ_per_mol": {"parting_the_rigid_molecules_in_rev-vdW-DF2": 132.5, "their_relaxing_in_the_gas_in_rev-vdW-DF2": -3.4, "the_D4_term_of_r²SCAN-D4": 81.7, "the_D4_term_of_PBE0-D4": 134.4}, "in_rev-vdW-DF2": {"mean_bonds_Å": {"relaxed_crystal": {"Zr–N": 2.225}, "gas": {"Zr–N": 2.221}}, "crystal": {"density_g_per_cm3": 1.42, "short_contacts_between_molecules_Å": {"C···H": 2.69, "H···H": 2.16, "N···H": 2.83}, "space_group": "Fdd2", "hall_symbol": "F 2 -2d", "cell_Å_and_degrees": [8.714, 31.362, 13.477, 90.0, 90.0, 90.0], "fractional_sites": "Zr 0.2500 0.2500 0.2613; N 0.0904 0.2232 0.1658; N 0.6777 0.2058 0.8952; N 0.4005 0.1967 0.3141; C 0.5883 0.1628 0.0299; C 0.7234 0.1384 0.0246; C 0.5716 0.1964 0.9634; C 0.3351 0.1475 0.4545; C 0.1402 0.2039 0.0731; C 0.4260 0.2189 0.6794; C 0.0453 0.1755 0.7952; C 0.3103 0.1821 0.3884; H 0.4990 0.1560 0.0843; H 0.7412 0.1119 0.0762; H 0.4693 0.2167 0.9637; H 0.9400 0.1285 0.9505; H 0.2653 0.2076 0.0635; H 0.0820 0.2184 0.0079; H 0.1135 0.1694 0.0711; H 0.3901 0.2332 0.7506; H 0.3899 0.1850 0.6793; H 0.3615 0.2349 0.6189; H 0.1045 0.1912 0.7332; H 0.1231 0.1763 0.8605; H 0.5297 0.1415 0.2749"}, "gas": {"Zr(C6H7N2)2(NMe2)2": {"search": "The learned potential OrbMol-v2 relaxed 24 shaken starts, with any groups turned, and no other isomer tried. DFT relaxed the shape that it has in the crystal's start, and the potential's lowest. They ended within 0.3 kJ/mol.", "ligand_atoms_at_bonding_distance": "Zr has 6 N", "dipole_D": 1.06, "structure_Å": "Zr 0.452 0.090 -0.689; N 0.496 -1.213 -2.298; N 1.738 1.657 -1.109; N -0.340 -1.561 0.810; N -0.780 1.338 0.899; N 1.771 -0.807 0.865; N -1.598 0.842 -1.129; C -1.286 -3.140 2.333; C -1.964 2.494 2.623; C -0.047 -3.240 2.987; C -3.071 2.620 1.768; C -1.378 -2.277 1.245; C -0.839 1.837 2.135; C 1.042 -2.495 2.562; C -3.039 2.098 0.484; C 1.731 -1.427 -3.034; C -0.561 -2.099 -2.741; C 1.879 2.144 -2.471; C 2.464 2.477 -0.161; C 3.125 -0.760 1.371; C -2.600 0.864 -2.171; C 0.876 -1.633 1.447; C -1.860 1.437 0.053; H -2.152 -3.715 2.659; H -1.975 2.894 3.636; H 0.060 -3.910 3.844; H -3.970 3.133 2.119; H -2.316 -2.151 0.695; H 0.056 1.702 2.752; H 2.006 -2.564 3.067; H -3.896 2.188 -0.183; H 2.527 -0.758 -2.665; H 1.602 -1.233 -4.120; H 2.094 -2.470 -2.927; H -1.477 -1.934 -2.152; H -0.274 -3.165 -2.627; H -0.810 -1.943 -3.812; H 1.301 1.519 -3.173; H 2.939 2.135 -2.805; H 1.511 3.186 -2.572; H 2.321 2.101 0.864; H 2.118 3.532 -0.186; H 3.554 2.488 -0.373; H 3.715 -0.059 0.765; H 3.171 -0.420 2.425; H 3.620 -1.749 1.322; H -2.208 0.359 -3.064; H -3.534 0.347 -1.871; H -2.874 1.897 -2.461"}}}, "run_times": ["r²SCAN single point on a molecule, to choose its spin, in VASP (49 atoms): 75 s on 16 vCPUs (AMD EPYC).", "rev-vdW-DF2 relaxation of a crystal and its cell in VASP (98 atoms): 793 s on 16 vCPUs (AMD EPYC).", "single points on a crystal, up to r²SCAN+rVV10, in VASP (98 atoms): 431 s on 16 vCPUs (AMD EPYC).", "single points on a crystal, up to PBE0, in VASP (98 atoms): 1,515 s on 16 vCPUs (AMD EPYC).", "rev-vdW-DF2 single point on a molecule in its crystal's shape, in VASP (49 atoms): 169 s on 16 vCPUs (Intel Xeon).", "a search of a molecule's shapes, with the learned potential OrbMol-v2 (49 atoms): 187 s on 8 vCPUs (AMD EPYC).", "rev-vdW-DF2 relaxation of a molecule in VASP, 2 runs (49 atoms): 1,250 to 1,731 s each on 16 vCPUs (AMD EPYC).", "single points on a molecule, up to r²SCAN+rVV10, in VASP (49 atoms): 458 s on 16 vCPUs (AMD EPYC).", "single points on a molecule, up to PBE0, in VASP (49 atoms): 298 s on 16 vCPUs (AMD EPYC)."]}